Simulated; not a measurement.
{"formula": "Pt5CuAg2", "space_group": "I4/mmm", "property": "optical response and colour of a metal", "method": {"name": "r²SCAN", "program": "dft", "known_error": "In our tests on 21 metals, its reflectance near 633 nm missed the measured one by 4 percentage points in the median, but by 19 to 28 in copper, TiN and AuAl₂, and in an earlier test by 38 in VN."}, "notes": ["The spectrum is that of independent particles, without local fields or spin–orbit coupling. The free electrons' damping isn't calculated, but taken as 0.1 eV. The transitions between bands are smeared by 0.1 eV, and their lifetimes, which would smooth peaks and dips, are left out.", "A reflectance is a flat surface's at normal incidence, and the colour is that of its mirror reflection in daylight. They and ε are means over polarisations. The film is free-standing and has that mean ε, and the sunlight is AM1.5G. The sphere is far smaller than the wavelength, and a value for a range is a mean over photon energy.", "r²SCAN puts the filled d bands of Ag too high, so any transitions from them begin too low, in a true metal by some tenths of an eV.", "The lowest plasmon is taken as the first energy at which ε₁ rises through zero with an ε₂ under 2, or under 5 if that zero is sharp."], "structure": {"cell": {"a": 3.91, "c": 16.008}, "sites": [["Pt", "2a", 0, 0, 0], ["Pt", "8g", 0, 0.5, 0.1169], ["Cu", "2b", 0, 0, 0.5], ["Ag", "4e", 0, 0, 0.2498]], "relaxed_in": "r²SCAN", "starting_structure": "a calculated one from the Alexandria database"}, "values": {"unscreened_plasma_energy_of_free_electrons_eV": 4.59, "least_unscreened_plasma_energy_over_polarisations_eV": 3.09, "polarisation_of_plasmon_and_onset": "across c", "lowest_plasmon_eV": null, "interband_onset_eV": null, "reflectance_percent": {"450 nm": 64, "550 nm": 69, "633 nm": 72, "650 nm": 72}, "permittivity_at_633_nm": {"ε1": -17, "ε2": 22}, "interband_ε2": {"0.5 eV": 118, "0.75 eV": 92, "1 eV": 77, "1.25 eV": 45, "1.5 eV": 32, "2 eV": 21, "3 eV": 11, "5 eV": 4.6}, "plasmonic_quality_−ε1/ε2_at_633_nm": 0.74, "colour_CIELAB": {"L*": 86, "a*": 0, "b*": 4, "C*": 4}, "sunlight_absorbed_by_an_opaque_piece_percent": 28, "daylight_through_a_10_nm_film_percent": 20, "width_of_hyperbolic_range_eV": 0.0, "absorption_of_a_small_sphere_in_water_um2_per_um3": {"400 to 700 nm": 14, "700 to 1350 nm": 2.8}, "mean_interband_ε2_from_800_to_2500_nm": 69}, "ground_state": {"method": "r²SCAN", "program": "dft", "energy_above_hull_meV_per_atom": 53, "magnetic_order": "none"}, "notes_on_the_results": {"notes": ["The free electrons' plasma energy is 4.59 eV (5.2 across c and 3.1 along c). The plasmon is given for light polarised across c, where the crystal conducts best. That polarisation's ε₁ first rises through zero at 6.04 eV, but with an ε₂ of 3.9 that is too damped to count as a plasmon. With such a loss a zero counts only if its width is under a fifth of its energy, and this one's width is more than that energy. That polarisation has no plasmon up to 24 eV.", "For light polarised across c, the ε₂ of the transitions between bands is already over 1 at 0.3 eV, the lowest energy that is looked at, so no onset is given.", "The absorption of a small sphere of it in water has no strong, clear peak between 0.5 and 5 eV, but rises to 108 μm² per μm³ by 5 eV. The sphere's plasmon needs ε₁ near −3.5 and a small ε₂.", "From 0.53 eV to 0.89 eV, ε₁ is negative for one polarisation and positive for another, and that is the widest of several such stretches. But to count as hyperbolic it has to be larger in size than ε₂ in both, and no such range is 0.05 eV wide. Within that stretch it comes nearest at 0.71 eV, where ε is −32 + 94i across c and 29 + 86i along c."]}, "run_times": {"this_property": ["r²SCAN single point with independent-particle optics (8 atoms, 512 k-points, 138 bands, k·p interpolation between the k-points): 3.0 min on 4 vCPUs (Intel Xeon)."]}}